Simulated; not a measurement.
{"formula": "Ba3SrU2O9", "space_group": "C2", "property": "effective masses", "method": {"name": "r²SCAN+U without spin–orbit coupling or phonons, as the bare bands' conductivity masses, averaged over each edge's carriers at 300 K", "program": "The DFT code and BoltzTraP2 26.3.1"}, "notes": ["A carrier's mass is the harmonic mean over directions.", "The distance to the next band is the least at one k-point, among the states within 0.1 eV of the edge.", "The moments are held in their order, which a real crystal may have lost at 300 K. Another order, even of nearly the same energy, can halve or double a heavy mass.", "Values are capped at 50 mₑ. A heavier mass is only rough, and the interpolation's noise can make it far too light.", "These masses can depend strongly on the U, and with the same U two codes differed by a quarter in one of our tests. Real carriers in such a crystal may hop as small polarons, which are left out.", "In reality an actinide's 5f bands are much changed by spin–orbit coupling and by correlation, which are left out, so the figures for any edge that is made of them are only a rough guide.", "Coordinates of k are in the reciprocal axes of the conventional cell.", "The remaining notes are on the crystal's structure and ground state.", "The ground state's moments on uranium are the spins alone, without the orbital moments that spin–orbit coupling brings. The real moments on uranium, and their order, may be quite different, or they may vanish.", "In our tests on UO₂, CeO₂ and CeF₃, the gap in r²SCAN+U was about 1 to 3 eV too narrow (against the measured gaps in Chen and Kaltsoyannis, J. Phys. Chem. C 126, 11426, 2022; Lukens et al., Chemical Science, 2023; and Itoh et al., Journal of Luminescence, 2009).", "With spin–orbit coupling a gap in r²SCAN+U is usually too narrow, so it needn't be nearer the real one than the gap without.", "r²SCAN+U can choose the wrong magnetic order, or give one to a crystal that really has none."], "caution": "Some of these results are doubtful; see the notes after them.", "values": {"electron_mass_mₑ": 6.9, "electron_masses_by_direction_mₑ": {"along a": 4.8, "along b": 4.8, "along c": "over 50"}, "electron_density_of_states_mass_mₑ": 6.5, "effective_density_of_conduction_states_at_300_K_per_cm3": 4.2e+20, "conduction_bottom_at": "zone-boundary point k = (0, 0, 0.5)", "distance_to_the_next_conduction_band_of_its_spin_eV": 0.02, "hole_mass_mₑ": "over 50", "hole_masses_by_direction_mₑ": {"along c": "over 50", "along b": "over 50", "along a": "over 50"}, "hole_density_of_states_mass_mₑ": 32, "effective_density_of_valence_states_at_300_K_per_cm3": 4.6e+21, "valence_top_at": "zone-boundary point k = (1, 0, 0)", "distance_to_the_next_valence_band_of_its_spin_eV": 1.2}, "structure": {"cell": {"a": 10.698, "b": 6.29, "c": 7.72, "beta": 90.43}, "sites": [["Ba", "2a", 0, 0, 0], ["Ba", "4c", 0.1605, 0.4847, 0.66], ["Sr", "2b", 0, 0.9778, 0.5], ["U", "4c", 0.1705, 0.4892, 0.1616], ["O", "2a", 0, 0.568, 0], ["O", "4c", 0.0668, 0.2617, 0.3013], ["O", "4c", 0.131, 0.717, 0.3501], ["O", "4c", 0.1638, 0.9018, 0.7151], ["O", "4c", 0.2168, 0.2432, 0.9675]], "relaxed_in": "r²SCAN+U (U = 1 eV on uranium)", "starting_structure": "a guess, made by putting other elements into another crystal's structure, and relaxing or resizing it with learned potentials"}, "ground_state": {"method": "r²SCAN+U", "program": "dft", "energy_above_hull_meV_per_atom": 0, "magnetic_order": "antiferromagnetic"}, "notes_on_the_results": {"notes": ["Electrons, whose edge lies at the zone-boundary point k = (0, 0, 0.5): 4.82 mₑ along a, 4.83 along b and 56 along c, with a harmonic mean of 6.94. Their density-of-states mass, with all bands and valleys, is 6.49 mₑ. At the edge's own wavevector, the next band of its spin lies 0.09 eV higher. Among the states within 0.1 eV of the edge, that vertical distance falls to about 0.02 eV.", "Holes, whose edge lies at the zone-boundary point k = (1, 0, 0): 62 mₑ along c, 1600 along b and 1700 along a, with a harmonic mean of 170. Their density-of-states mass, with all bands and valleys, is 32.1 mₑ. At the edge's own wavevector, the next band of its spin lies 1.21 eV lower. Among the states within 0.1 eV of the edge, that vertical distance falls to about 1.20 eV.", "The remaining notes are on the crystal's structure and ground state.", "The crystal's relaxation began in space group P1 with 15 atoms in the primitive cell, and ended within 0.03 Å of the higher symmetry of space group C2.", "One compound that might be among its lowest competing phases, Ba₁₇U₁₁O₄₂ (from the Materials Project, space group P-1, with 70 atoms in its primitive cell), went uncalculated, so the energy above the hull may be too low."], "on_the_method": {"known_error": "We have no test on magnets or on bands as narrow as its electrons' and holes', whose masses depend strongly on the functional and the U, and whose real carriers often hop as small polarons."}}, "run_times": {"this_property": ["r²SCAN+U single point with band energies, 5 runs (15 atoms, 144 k-points, spin-polarised): from 70 s (bands at 123 k-points) to 4.3 min (bands at 320 k-points) on 16 vCPUs, summing to 14 min.", "BoltzTraP2, band interpolation and Boltzmann transport (15 atoms, 16 bands, 373 irreducible k-points): 8 s on 4 vCPUs (AMD EPYC).", "Together these used 3.7 vCPU-hours."]}}